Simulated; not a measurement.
{"formula": "Sc6Sn2BiTe3", "space_group": "C2/m", "property": "electric field gradients and quadrupole couplings", "method": {"name": "r²SCAN+rVV10", "program": "dft", "known_error": "In our tests on 74 crystals, 83 quadrupole couplings of various elements lay typically 10% from the measured ones, and within 25% four times in five, though small ones can be far off."}, "notes": ["The gradients are for atoms at rest. Vzz is the tensor's principal value of largest size. A coupling is the size of eQVzz/h, for the isotope's tabulated quadrupole moment Q (Stone, IAEA, INDC(NDS)-0833, 2021, and for Bi arXiv:2503.19488). A site's number counts its element's sites in the structure's order. The gradients are calculated with harder PAW data than usual, which can change the gradients at elements other than Bi by about a tenth.", "Spin–orbit coupling is left out, which can move the gradients at and beside Sn, Bi and Te. In our tests it moved some heavy elements' by next to nothing, and Bi's in Bi₂Se₃ by over half."], "caution": "Some of these results are doubtful; see the notes after them.", "values": {"sites": {"Sc1": {"Vzz_1e21_V_per_m2": 0.81, "asymmetry": 0.3, "isotope": "45Sc", "quadrupole_coupling_size_MHz": 4.32, "highest_NQR_line_MHz": 0.917}, "Sc2": {"Vzz_1e21_V_per_m2": 0.23, "asymmetry": 0.14, "isotope": "45Sc", "quadrupole_coupling_size_MHz": 1.24, "highest_NQR_line_MHz": 0.266}, "Sc3": {"Vzz_1e21_V_per_m2": -0.8, "asymmetry": 0.05, "isotope": "45Sc", "quadrupole_coupling_size_MHz": 4.24, "highest_NQR_line_MHz": 0.908}, "Sn": {"Vzz_1e21_V_per_m2": -0.68, "asymmetry": 0.27}, "Bi": {"Vzz_1e21_V_per_m2": 0.98, "asymmetry": 0.87, "Vzz_axis": "along a", "isotope": "209Bi", "quadrupole_coupling_size_MHz": 9.98, "highest_NQR_line_MHz": 1.56}, "Te1": {"Vzz_1e21_V_per_m2": -0.78, "asymmetry": 0.68}, "Te2": {"Vzz_1e21_V_per_m2": -1.03, "asymmetry": 0.5}}}, "structure": {"cell": {"a": 18.202, "b": 4.161, "c": 8.354, "beta": 103.47}, "sites": [["Sc", "4i", 0.1673, 0, 0.0957], ["Sc", "4i", 0.1698, 0, 0.5767], ["Sc", "4i", 0.4945, 0, 0.7491], ["Sn", "4i", 0.3328, 0, 0.6655], ["Bi", "2a", 0, 0, 0], ["Te", "2c", 0, 0, 0.5], ["Te", "4i", 0.3352, 0, 0.1659]], "relaxed_in": "r²SCAN+rVV10", "starting_structure": "a calculated one from the Alexandria database"}, "ground_state": {"method": "r²SCAN+rVV10", "program": "dft", "energy_above_hull_meV_per_atom": 27, "magnetic_order": "none"}, "notes_on_the_results": {"notes": ["At Bi, a coarser mesh of k-points changes the gradient by 7%.", "By Löwdin's projections, Bi's p orbital along the axis of Vzz holds 1.36 electrons, and the two across it 1.35 each on average. These counts move charge from anions to cations, so they compare only between sites with like neighbours, and to about 0.03 electron. In our tests an imbalance of under 0.2 electron followed the gradient poorly.", "At Sc1, Sc2, Sc3, Sn, Te1 and Te2, a coarser mesh of k-points may change the gradient by up to a quarter, or by 0.04 × 10²¹ V/m² where it is small.", "Where the asymmetry is near 1, Vzz's sign and axis say little."]}, "run_times": {"this_property": ["r²SCAN+rVV10 single point with electric field gradients, 2 runs (12 atoms, 800 eV cutoff): 54 s (600 k-points) and 57 s (288 k-points) on 16 vCPUs (AMD EPYC).", "r²SCAN+rVV10 single point (12 atoms, 288 k-points): 24 s on 16 vCPUs (AMD EPYC).", "Together these used 36 vCPU-minutes."]}}